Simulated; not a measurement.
{"formula": "Sb2OSe2", "space_group": "C2/m", "property": "phonon spectrum", "method": {"name": "harmonic phonons by finite displacements in r²SCAN+rVV10", "program": "The DFT code for the forces and phonopy 4.13 for the dynamical matrices, with our own scripts for the force constants, their interpolation and the sums", "known_error": "In our tests of r²SCAN on insulators without moments, the highest optical frequency at Γ, without any longitudinal shift, was typically 1.3% from the measured one (91 crystals) and the entropy at 298 K 1.2% (62), with nine in ten within about 6 and 4%, but one soft polar mode was 30% too low. Those tests had phonopy's usual interpolation, and not this one, which hasn't been tested against measurement. It's least sure for the softest sound waves, which it can make too stiff or too soft, and so for the displacements, above all in layers, chains or molecules."}, "notes": ["The force constants are from frozen waves at 6 distinct wavevectors, on a superlattice that is at least 8 Å across.", "The LO–TO splitting is from Born charges and ε∞ found by perturbation theory with r²SCAN.", "The optical frequencies at Γ are without the shift of the longitudinal modes.", "The sums over the modes are given whether or not the crystal survives to each temperature, and leave out anharmonicity and thermal expansion.", "An instability between the calculated wavevectors could be missed, as could a weak one to a uniform strain.", "The Debye temperature is that of a Debye spectrum with the same mean frequency, and can lie far from the usual one, which rests on the sound waves.", "Wavevectors q are in the reciprocal axes of the conventional cell.", "The values leave out spin–orbit coupling.", "The remaining notes are on the crystal's structure and ground state.", "Without spin–orbit coupling, a narrow gap in r²SCAN+rVV10 of a compound of Sb, Te, Hg or Tl can be too wide as well as too narrow."], "caution": "Some of these results are doubtful; see the notes after them.", "structure": {"cell": {"a": 11.375, "b": 4.106, "c": 10.528, "beta": 103.53}, "sites": [["Sb", "4i", 0.1144, 0, 0.3786], ["Sb", "4i", 0.2009, 0, 0.8713], ["O", "4i", 0.2587, 0, 0.0677], ["Se", "4i", 0.3462, 0, 0.413], ["Se", "4i", 0.413, 0, 0.8119]], "relaxed_in": "r²SCAN+rVV10", "starting_structure": "a calculated one, made by putting other elements into a structure from the Materials Project or the Crystallography Open Database and relaxing it with the learned potential PET-OMat"}, "values": {"has_imaginary_modes": false, "highest_frequency_cm-1": 633, "optical_frequencies_at_gamma_cm-1": [37, 39, 47, 50, 71, 71, 78, 94, 96, 105, 124, 128, 130, 131, 154, 168, 189, 201, 207, 214, 221, 225, 245, 271, 561, 579, 594], "highest_longitudinal_frequency_at_gamma_cm-1": 620, "frequencies_at_zone_boundary_cm-1": {"q = (0, 0, 1/2)": [20, 21, 26, 37, 41, 46, 47, 68, 70, 80, 92, 96, 104, 124, 126, 128, 138, 159, 181, 200, 201, 210, 214, 218, 229, 246, 271, 579, 593, 619], "q = (1/2, 1/2, 1/2)": [21, 37, 62, 66, 68, 70, 78, 85, 98, 102, 105, 105, 121, 123, 129, 131, 145, 147, 182, 191, 213, 214, 220, 223, 231, 235, 449, 449, 612, 612], "q = (1/2, 1/2, 0)": [23, 40, 67, 67, 70, 73, 74, 77, 95, 96, 110, 113, 119, 122, 126, 126, 143, 154, 183, 191, 215, 215, 218, 220, 232, 236, 449, 449, 612, 613], "q = (1, 0, 0)": [24, 26, 32, 38, 47, 55, 59, 67, 78, 84, 95, 98, 107, 123, 124, 130, 133, 153, 158, 191, 201, 213, 219, 231, 232, 247, 283, 547, 579, 594], "q = (1, 0, 1/2)": [29, 31, 38, 42, 44, 45, 63, 70, 77, 87, 96, 98, 105, 124, 125, 127, 137, 152, 159, 197, 200, 210, 219, 221, 247, 247, 281, 556, 579, 593]}, "dispersion_cm-1": {"(ζ, 0, 0)": {"ζ = 0": [0, 0, 0, 37, 39, 47, 50, 71, 71, 77, 94, 96, 105, 124, 128, 130, 131, 155, 168, 190, 201, 207, 214, 225, 230, 245, 281, 563, 579, 594], "ζ = 1/2*": [16, 22, 35, 39, 39, 46, 57, 70, 74, 81, 95, 97, 106, 124, 126, 129, 132, 153, 163, 189, 204, 210, 217, 226, 233, 246, 282, 555, 579, 594], "ζ = 1": [24, 26, 32, 38, 47, 55, 59, 67, 78, 84, 95, 98, 107, 123, 124, 130, 133, 153, 158, 191, 201, 213, 219, 231, 232, 247, 283, 547, 579, 594]}, "(0, ζ, 0)": {"ζ = 0": [0, 0, 0, 37, 47, 48, 50, 71, 77, 94, 96, 105, 116, 128, 130, 131, 148, 154, 168, 189, 201, 207, 214, 221, 225, 271, 352, 561, 579, 594], "ζ = 1/2*": [25, 40, 62, 72, 73, 73, 73, 76, 95, 98, 110, 112, 119, 122, 126, 126, 143, 154, 184, 191, 215, 215, 217, 221, 233, 235, 447, 450, 612, 614], "ζ = 1": [24, 26, 32, 38, 47, 55, 59, 67, 78, 84, 95, 98, 107, 123, 124, 130, 133, 153, 158, 191, 201, 213, 219, 231, 232, 247, 283, 547, 579, 594]}, "(0, 0, ζ)": {"ζ = 0": [0, 0, 0, 37, 39, 47, 50, 71, 76, 77, 94, 96, 105, 124, 128, 130, 131, 168, 174, 201, 205, 207, 214, 221, 225, 245, 272, 579, 594, 620], "ζ = 1/4*": [10, 19, 24, 36, 37, 40, 56, 69, 71, 79, 94, 95, 105, 124, 127, 129, 134, 163, 178, 201, 202, 209, 214, 219, 227, 246, 271, 579, 593, 619], "ζ = 1/2": [20, 21, 26, 37, 41, 46, 47, 68, 70, 80, 92, 96, 104, 124, 126, 128, 138, 159, 181, 200, 201, 210, 214, 218, 229, 246, 271, 579, 593, 619]}}, "density_of_states": {"bin_width_cm-1": 40, "percent_of_modes": [6, 21, 16, 18, 8, 15, 3, 1, 0, 0, 1, 3, 1, 1, 3, 4]}, "mean_frequency_cm-1": 181, "mean_frequency_by_element_cm-1": {"Sb": 120, "O": 404, "Se": 129}, "debye_temperature_of_the_mean_frequency_K": 346, "widest_gap_cm-1": 0, "zero_point_energy_meV_per_atom": 33.6, "vibrational_free_energy_meV_per_atom": {"50 K": 32, "100 K": 27, "200 K": 4, "298 K": -29, "600 K": -173, "1000 K": -422}, "vibrational_entropy_J_per_K_mol_atoms": {"50 K": 6.0, "100 K": 15.0, "200 K": 28.0, "298 K": 36.8, "600 K": 53.4, "1000 K": 65.9}, "isochoric_heat_capacity_J_per_K_mol_atoms": {"50 K": 9.4, "100 K": 16.2, "200 K": 21.1, "298 K": 22.8, "600 K": 24.3, "1000 K": 24.7}, "isochoric_specific_heat_at_298_K_J_per_g_K": 0.273, "mean_on_site_force_constant_N_per_m": {"Sb": 153, "O": 184, "Se": 92}, "rms_displacement_along_one_axis_at_298_K_Å": {"Sb": 0.122, "O": 0.116, "Se": 0.11}, "rms_displacement_along_one_axis_at_0_K_Å": {"Sb": 0.042, "O": 0.062, "Se": 0.045}, "rms_displacement_by_axis_at_298_K_Å": {"Sb": {"a": 0.114, "b": 0.111, "c": 0.139}, "O": {"a": 0.16, "b": 0.076, "c": 0.096}, "Se": {"a": 0.111, "b": 0.105, "c": 0.113}}}, "ground_state": {"method": "r²SCAN+rVV10", "program": "dft", "energy_above_hull_meV_per_atom": 6, "magnetic_order": "none"}, "notes_on_the_results": {"notes": ["For the interpolation, each force constant, apart from the dipoles' part, which is summed by Ewald's method, is shared among its pair's periodic images, with weights that fall as the seventh power of their distance, and the shares are then adjusted to meet Born and Huang's conditions of rotational invariance and zero stress. That leaves the modes at the superlattice's own wavevectors as they were calculated.", "The zone's boundary is listed only where a wave doubles the cell. The softest mode there has 59% of its kinetic energy on Sb and 32% on Se, and moves the atoms mostly along a. O moves furthest.", "The spectrum has no gap wider than 6 cm⁻¹.", "The displacements are rough, since they rest on long waves that slide layers, chains or molecules past one another.", "The dispersion's lines are in the reciprocal axes of the conventional cell, and run from Γ up to the wave that doubles the primitive cell. A point with * is interpolated, which is least sure for the lowest branches, and can make a real mode imaginary, or an imaginary one real. At ζ = 0 the longitudinal modes have their shift for that direction. On a superlattice under 10 Å across, a low mode with * can be off by half or more, as one was in our test of HfVGe."]}, "run_times": {"this_property": ["r²SCAN+rVV10 single point (10 atoms, 128 k-points): 21 s on 4 vCPUs (AMD EPYC).", "r²SCAN+rVV10 single point, 82 runs: from 10 s (10 atoms, 128 k-points) to 27 s (20 atoms, 64 k-points) on 16 vCPUs (AMD EPYC), summing to 28 min.", "r²SCAN DFPT permittivity and Born charges with their ground state (10 atoms, 96 k-points, further k-points of its own for the field's response): 49 s on 16 vCPUs (AMD EPYC).", "phonopy, phonon spectrum and thermal properties from given force constants (10 atoms): 4 s on 4 vCPUs (AMD EPYC).", "phonopy, phonon spectrum and thermal properties from given force constants (10 atoms): 29 s on 1 vCPU (Intel Xeon).", "phonopy, phonon density of states from given force constants (10 atoms): 12 s on 1 vCPU (Intel Xeon).", "phonopy, phonon dispersion from given force constants (10 atoms): 1 s on 1 vCPU (Intel Xeon).", "Together these used 7.7 vCPU-hours."]}}